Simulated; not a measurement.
{"formula": "Rb3ScPa2Te6", "space_group": "C2/m", "property": "orbital make-up of the electronic states", "method": {"name": "r²SCAN+rVV10, with Löwdin's projections of the states", "program": "our DFT code", "known_error": "In our tests on 61 crystals, our DFT code and VASP agreed within 0.05 eV on a centre and 1 point on a share nine times in ten, but another choice of orbitals often changes a share by 10 to 60% of itself, and typically moves a centre by 0.1 eV, or by 0.3 for an early metal's d and 0.7 for a metal's p."}, "notes": ["Our DFT code projects the states on free atoms' orbitals, made orthogonal by Löwdin's method, and our own script averages over energy, so counts and shares are approximate.", "A shell's centre is the mean energy of the middle 80% of its filled states, over all its element's atoms, and its marks are the means around their 10% and 90% points. Its count includes its share of the bonds, so a formally empty shell has one too.", "Energies are from the Fermi level, and states are counted down to −12 eV, or −17 for Rb 4p, Sc 3d, Pa 6d, Te 5s and Te 5p. A shell may have gaps between its marks, so its centre is a mean and needn't be a level. Weight in a distant band can pull a mark far out, and the centre too.", "In reality the 5f states of Pa are much changed by spin–orbit coupling and by correlation, which are left out, so their figures are only a rough guide.", "Densities of states are of both spins, and are converged to about 5%, except beside narrow peaks and in dips. Those at the Fermi level are averaged over about 0.1 eV, so beside a steep edge they take in its tail.", "The empty d shell of Rb isn't projected on, though those of Ca, Sr and Ba are. So the other atoms' figures take in part of that weight, and can read up to about a fifth higher than they would beside one of those three.", "The rest of the states lies in shells that aren't named, such as most elements' outer s, or in no orbital, as between the atoms. Most metals' empty p shells aren't projected on, so their neighbours' counts and shares take in part of that weight.", "The d shells of Sc and Pa are wide enough to take in part of the neighbours' states, so their weight in the filled states and at the Fermi level can be too high.", "These states are calculated without spin–orbit coupling, which would split Rb 4p and Te 5p.", "The remaining notes are on the crystal's structure and ground state.", "Few compounds of Pa have been made, so a missing competing phase is likelier than usual.", "A partly filled 5f shell has several states in r²SCAN, and a calculation can end in one that is up to 0.1 eV per atom above the lowest, with another gap and another ranking of the magnetic orders. In our tests, r²SCAN's volumes for metals with moments on uranium, plutonium or americium ran from 6% too small to 15% too large.", "The ground state's moments on protactinium are the spins alone, without the orbital moments that spin–orbit coupling brings. The real moments on protactinium, and their order, may be quite different, and in many such metals they vanish.", "DFT can miss strong correlation in the 5f bands of protactinium, so the real states at the Fermi level may be quite different.", "r²SCAN+rVV10 can give a metal moments that are too large, or that the real one lacks, and can choose the wrong order."], "caution": "The crystal's structure or ground state is in some doubt; see the notes after the results.", "values": {"filled_shells": {"Rb 4p": {"electrons_per_atom": 6.0, "centre_eV": -12.74, "lower_mark_eV": -13.0, "upper_mark_eV": -12.3}, "Sc 3d": {"electrons_per_atom": 1.7, "centre_eV": -2.72, "lower_mark_eV": null, "upper_mark_eV": -0.1}, "Pa 6d": {"electrons_per_atom": 2.6, "centre_eV": null, "lower_mark_eV": null, "upper_mark_eV": -0.7}, "Pa 5f": {"electrons_per_atom": 1.9, "centre_eV": -0.76, "lower_mark_eV": -3.0, "upper_mark_eV": -0.1}, "Te 5s": {"electrons_per_atom": 1.7, "centre_eV": -11.53, "lower_mark_eV": -12.4, "upper_mark_eV": -10.9}, "Te 5p": {"electrons_per_atom": 4.6, "centre_eV": -3.21, "lower_mark_eV": -4.4, "upper_mark_eV": -2.3}}, "states_at_the_fermi_level_per_eV_per_atom": 0.57, "mean_states_per_eV_per_atom_in_ranges_from_the_fermi_level": {"−1.5 to 0 eV": 0.22, "−0.3 to 0 eV": 0.89, "0 to 0.3 eV": 0.49, "0 to 1.5 eV": 1.39}, "shares_at_the_fermi_level_percent": {"Pa 5f": 62, "Sc 3d": 20, "Pa 6d": 12, "Te 5p": 3, "the rest": 4}, "states_at_the_fermi_level_per_eV_per_atom_of_its_element": {"Sc 3d": 1.33, "Pa 6d": 0.4, "Pa 5f": 2.11, "Te 5s": 0.002, "Te 5p": 0.03}}, "structure": {"cell": {"a": 7.625, "b": 13.149, "c": 8.961, "beta": 106.4}, "sites": [["Rb", "2a", 0, 0, 0], ["Rb", "4g", 0, 0.3275, 0], ["Sc", "2d", 0, 0.5, 0.5], ["Pa", "4h", 0, 0.1631, 0.5], ["Te", "4i", 0.2515, 0, 0.7083], ["Te", "8j", 0.2263, 0.339, 0.7021]], "relaxed_in": "r²SCAN+rVV10", "starting_structure": "a calculated one from the Alexandria database"}, "ground_state": {"method": "r²SCAN+rVV10", "program": "our DFT code", "energy_above_hull_meV_per_atom": 26, "magnetic_order": "antiferromagnetic", "kind_of_order_is_decided_in_this_method": false}, "notes_on_the_results": {"notes": ["Part of Pa 6d lies far down, among the s bands, which pull its lower mark down to −10.7 eV, and can pull its centre too, which comes out at −3.91 eV, so neither is given as a value.", "Part of Sc 3d lies far down, among the s bands, which pull its lower mark down to −6.6 eV, so that isn't given as a value.", "Within 1.5 eV of the Fermi level the density of states, per eV and atom and averaged over about 0.1 eV, is highest (3.07) at +1.30 eV. Unaveraged, it is under 0.002, as in a gap or a very light band, from about −1.67 to −0.42 eV.", "The remaining notes are on the crystal's structure and ground state.", "The magnetic order is undecided, since the lowest states are too close to rank with confidence."]}, "run_times": {"this_property": ["Our DFT code, r²SCAN+rVV10 single point with density of states (24 atoms, 108 k-points, 400-point k-mesh for the density of states, spin-polarised): 6.7 min on 16 vCPUs (Intel Xeon)."]}}